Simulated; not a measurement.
{"formula": "C12H8CuN10", "space_group": "P2_1/c", "property": "Bader charges", "method": {"name": "r²SCAN+rVV10, with Bader's analysis of the density", "program": "our DFT code", "known_error": "In our tests on over 100 crystals, our DFT code's and VASP's mean charges of an element differed by 0.01 e in the median, and by about 0.3 e at most, in perchlorates, where our DFT code's match a calculation with all the electrons."}, "notes": ["Sites are numbered by element in the order of the structure's list, and are given only where an element's atoms differ by 0.05 e or more.", "A Bader charge is not an oxidation state: in a salt it's usually smaller, and in an alloy it also counts how the atoms share the space.", "Our own script averages the atoms' charges, and gives any maximum of the density on a bond between two like atoms of a non-metal or metalloid to those atoms.", "The remaining notes are on the crystal's structure and ground state.", "Without a U, the gap in r²SCAN+rVV10 of a compound with moments on an open d shell can be several times too narrow.", "r²SCAN+rVV10 can choose the wrong magnetic order, or give one to a crystal that really has none."], "caution": "The crystal's structure or ground state is in some doubt; see the notes after the results.", "values": {"mean_charges_e": {"Cu": 1.26, "C": 0.98, "N": -1.39, "H": 0.11}, "charges_of_unlike_sites_e": {"C1": 1.17, "C2": 1.82, "C3": 1.75, "C4": 0.57, "C5": 0.54, "C6": 0.0, "N1": -1.27, "N2": -1.31, "N3": -1.41, "N4": -1.38, "N5": -1.55}, "mean_basin_volumes_Å3": {"Cu": 9.1, "C": 9.1, "N": 17.2, "H": 6.1}}, "structure": {"cell": {"a": 7.109, "b": 12.888, "c": 7.52, "beta": 99.94}, "sites": [["Cu", "2a", 0, 0, 0], ["C", "4e", 0.0532, 0.2256, 0.0135], ["C", "4e", 0.213, 0.5631, 0.1901], ["C", "4e", 0.2509, 0.5782, 0.8917], ["C", "4e", 0.3249, 0.1808, 0.5865], ["C", "4e", 0.3358, 0.1362, 0.0773], ["C", "4e", 0.4332, 0.2291, 0.1069], ["N", "4e", 0.1349, 0.1819, 0.5385], ["N", "4e", 0.1455, 0.1349, 0.0316], ["N", "4e", 0.1545, 0.546, 0.323], ["N", "4e", 0.2271, 0.5764, 0.7337], ["N", "4e", 0.3056, 0.5868, 0.064], ["H", "4e", 0.1008, 0.7215, 0.5257], ["H", "4e", 0.392, 0.1054, 0.6093], ["H", "4e", 0.4062, 0.0614, 0.0913], ["H", "4e", 0.4131, 0.7312, 0.3543]], "relaxed_in": "r²SCAN+rVV10", "starting_structure": "a measured one from the Crystallography Open Database"}, "ground_state": {"method": "r²SCAN+rVV10", "program": "our DFT code", "energy_above_hull_meV_per_atom": 310, "magnetic_order": "ferromagnetic", "kind_of_order_is_decided_in_this_method": false}, "notes_on_the_results": {"notes": ["The remaining notes are on the crystal's structure and ground state.", "Its volume ends 7% smaller than in the measured structure from which it began. The calculation leaves out thermal and zero-point expansion.", "The magnetic order is undecided, since the lowest states are too close to rank with confidence. The spins lie 7.1 Å or more apart and hardly couple, so they would be paramagnetic at all but the lowest temperatures."]}, "run_times": {"this_property": ["Our DFT code, r²SCAN+rVV10 single point with Bader charges (62 atoms, 60 k-points, spin-polarised): 1.7 min on 16 vCPUs (AMD EPYC)."]}}